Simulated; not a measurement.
{"formula": "Hf3MnIr2", "space_group": "P4/mmm", "property": "optical response and colour of a metal", "method": {"name": "r²SCAN", "program": "dft", "known_error": "In our tests on 21 metals, its reflectance near 633 nm missed the measured one by 4 percentage points in the median, but by 19 to 28 in copper, TiN and AuAl₂, and in an earlier test by 38 in VN."}, "notes": ["The spectrum is that of independent particles, without local fields or spin–orbit coupling. The free electrons' damping isn't calculated, but taken as 0.1 eV. The transitions between bands are smeared by 0.1 eV, and their lifetimes, which would smooth peaks and dips, are left out.", "A reflectance is a flat surface's at normal incidence, and the colour is that of its mirror reflection in daylight. They and ε are means over polarisations. The film is free-standing and has that mean ε, and the sunlight is AM1.5G. The sphere is far smaller than the wavelength, and a value for a range is a mean over photon energy.", "The lowest plasmon is taken as the first energy at which ε₁ rises through zero with an ε₂ under 2, or under 5 if that zero is sharp. The strongest peak of energy loss can lie far higher. Over 8 eV ε₁ often grazes zero, so the plasmon can be many eV wide, and another zero could have counted. Its energy hasn't been tested against measurement."], "values": {"unscreened_plasma_energy_of_free_electrons_eV": 5.18, "least_unscreened_plasma_energy_over_polarisations_eV": 3.25, "polarisation_of_plasmon_and_onset": "across c", "lowest_plasmon_eV": 15.91, "interband_onset_eV": null, "reflectance_percent": {"450 nm": 50, "550 nm": 47, "633 nm": 49, "650 nm": 49}, "permittivity_at_633_nm": {"ε1": 6.6, "ε2": 20}, "interband_ε2": {"0.5 eV": 21, "0.75 eV": 21, "1 eV": 18, "1.25 eV": 19, "1.5 eV": 20, "2 eV": 19, "3 eV": 18, "5 eV": 13}, "colour_CIELAB": {"L*": 75, "a*": 1, "b*": -2, "C*": 2}, "sunlight_absorbed_by_an_opaque_piece_percent": 45, "daylight_through_a_10_nm_film_percent": 23, "width_of_hyperbolic_range_eV": 0.0, "absorption_of_a_small_sphere_in_water_um2_per_um3": {"400 to 700 nm": 11, "700 to 1350 nm": 6.1}, "mean_interband_ε2_from_800_to_2500_nm": 20}, "structure": {"cell": {"a": 3.259, "c": 9.483}, "sites": [["Hf", "1a", 0, 0, 0], ["Hf", "2g", 0, 0, 0.3413], ["Mn", "1d", 0.5, 0.5, 0.5], ["Ir", "2h", 0.5, 0.5, 0.1659]], "relaxed_in": "r²SCAN", "starting_structure": "a calculated one from the Alexandria database"}, "ground_state": {"method": "r²SCAN", "program": "dft", "energy_above_hull_meV_per_atom": 72, "magnetic_order": "none"}, "notes_on_the_results": {"notes": ["The free electrons' plasma energy is 5.18 eV (5.9 across c and 3.3 along c). The plasmon is given for light polarised across c, where the crystal conducts best. That polarisation's ε₁ first rises through zero at 1.50 eV, but with an ε₂ of 17 that is too damped to count as a plasmon. The lowest zero that is sharp, or has little loss, is the plasmon at 15.91 eV.", "For light polarised across c, the ε₂ of the transitions between bands is already over 1 at 0.3 eV, the lowest energy that is looked at, so no onset is given. A clear window, in which it stays under 1 just above the plasmon, is looked for only where the plasmon lies under 5 eV.", "At 633 nm, depending on the polarisation, it reflects 46% across c and 54% along c, a contrast of 8 points.", "The absorption of a small sphere of it in water has no strong, clear peak between 0.5 and 5 eV, but rises to 38 μm² per μm³ by 5 eV. The sphere's plasmon needs ε₁ near −3.5 and a small ε₂.", "From 0.55 eV to 1.49 eV, ε₁ is negative for one polarisation and positive for another, and that is the widest of several such stretches. But to count as hyperbolic it has to be larger in size than ε₂ in both, and no such range is 0.05 eV wide. Within that stretch it comes nearest at 1.04 eV, where ε is −14 + 19i across c and 18 + 24i along c."]}, "run_times": {"this_property": ["r²SCAN single point with independent-particle optics (6 atoms, 588 k-points, 147-point k-mesh for the optics, 128 bands, k·p interpolation between the k-points): 62 s on 4 vCPUs (AMD EPYC)."]}}